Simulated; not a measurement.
{"property": "capture of carriers at a defect's level", "host": "β-Si₃N₄", "formula": "Si3N4", "space_group": "P6_3/m", "defect": "C on a site of N next to Si on a site of N", "symbol": "C_N–Si_N", "level": "(-1/-2)", "lies_on": "site 1 of N's 2 kinds (3 Si at a mean 1.73 Å in the crystal) and site 1 of N's 2 kinds (3 Si at a mean 1.73 Å in the crystal)", "method": "Every value is calculated by DFT, and not measured, in our plane-wave PAW DFT code. Each is under its method's name: the screened hybrid HSE06; DD-r²SCAN, which is r²SCAN with a share of 1/ε∞ = 0.248 of unscreened exact exchange; the middle-range hybrid HISS; or plain r²SCAN, whose gap is too narrow. The cell has 168 sites, on r²SCAN's lattice, with one mean-value k-point and smooth cutoffs centred on 480 eV (HSE06 and HISS) and 510 eV (DD-r²SCAN and r²SCAN). Each charge's start came from a search of many sites, shapes and spins in r²SCAN and HSE06, on an earlier build. HSE06 relaxed those starts. To find two states that a downhill path joins, one charge's structure is then given the other charge and relaxed. Each method relaxed both states at those spins, and followed each along the line through the minima, with closed shells kept unpolarised. Lower electronic states were searched for at both minima's structures, and not at the other points. The points take a looser SCF tolerance than the default, which moved a test's energy by under 0.2 meV. Where the carrier leaves its orbital on the defect, the difference of the two curves is extended as a straight line. Levels have Kumagai and Oba's correction (Phys. Rev. B 89, 195205), and count from that method's own band edges. The ions beyond the cell are added, as a second vibration that a point charge displaces, to the relaxation energies, Huang–Rhys factors, light, barriers and cross-sections. Cross-sections follow Alkauskas, Yan and Van de Walle (Phys. Rev. B 90, 075202), on each method's anharmonic curves. All take HSE06's electron–phonon coupling with the bands within 26 meV of the edge, uncorrected for the cell's charge, and a point charge's Sommerfeld factor at HSE06's harmonic mean mass. That analysis is by our own code. There is no spin–orbit coupling, dispersion term, vibrational entropy or narrowing of the gap by vibrations.", "lab_check": {"result": "This kind missed most of the marks that were set before it was compared with measurements. Only its levels passed. The figures are HSE06's, mostly for Si, Ge and GaN, and no gate oxide or silicon nitride was checked.", "levels": "Passed in HSE06 and DD-r²SCAN, and missed in the other two. 55 of 57 were found, and missed by 0.13 eV on average (10% of the gap), and by up to 0.67. DD-r²SCAN's missed by 0.13, HISS's by 0.18 and r²SCAN's by 0.28. Differences within a host missed by 0.14 eV, which is 90% of their mean size, though those over 0.2 eV had the right sign in 93% of pairs. The only three in oxides (Ga₂O₃ and ZnO) were all about 0.4 eV too shallow (34 to 71% of their depth). HSE06's gaps of GaN and AlN are 8% too narrow, and the other hybrids' 5 to 16% too wide. Oxides' gaps may be further off.", "relaxation_energies": "Missed. 20 were too large by 0.17 eV on average (53% of the measured mean), as an offset and not a factor, and the other hybrids' were larger still. In GaN about 0.07 eV of that comes from how the measured ones are defined. Changes within a host were good to 28%, and those over 0.1 eV had the right sign in 96% of pairs. Ten phonon energies were 37% too low, largely as they leave out the ions beyond the cell.", "light": "Missed. All 16 energies were too low, by 0.45 eV on average (17%; DD-r²SCAN's missed by 12% and HISS's by 11%) and by up to 1.3 in ZnO, though changes over 0.2 eV within a host all had the right sign. Ten widths in GaN were within 11% on average, but their order was unreliable.", "cross_sections": "Missed badly. 30 of 44 got a value. The 16 that release under three times their relaxation energy were off by a median factor of 10, and by up to 10⁵. The other 14 were off by a median factor of about 6,000, and by up to 10¹⁰ or more, nearly all too low, as were all 7 at attractive centres.", "barriers": "Missed. The cross-sections' own had a value for only 11, which missed by 0.02 eV on average, or as much as their size. Of the 16 classical barriers on the curves, 8 were under 0.1 eV, and the rest were 0.12 to 2.3 eV. So a high barrier or a small cross-section here doesn't show that the real capture is slow."}, "known_error": "A random sample, of 69 levels of 25 defects, was repeated in HSE06 in a cell about twice as large, at one k-point. In gaps over 2 eV the levels moved by 0.3% of the gap on average, the relaxation energies by 1.5% of their mean and the barriers by 5% of theirs. In narrower gaps those were 1.3%, 7% and 27%, the last mostly in a few cases. Cross-sections typically moved under twofold, but at worst by over 10⁵ (in Ge). By the later, fuller set of those repeats, about one in nine distances between the minima, and one in seven Huang–Rhys factors, moved by 10% or more. Searching 26 crossings in all coordinates changed their barriers by about 20% of their mean, and lowered 5 by over 0.1 eV. In a small cell, VASP's HSE06 repeated 172 sums of the two relaxation energies to 0.3% of their mean in the wider gaps, and to 0.5% in the narrower. In one more it ended in another electronic state, and was 55% higher. A barrier that rests on an extended curve is rough. Searching 61 defects again, with three times the random moves, found a lower state at 7 of their 183 stable charges (4%).", "definitions": "Q is the mass-weighted distance along the straight line from the higher charge's minimum (x = 0) to the lower's (x = 1). A charge's relaxation energy is its energy at the other's structure above its own minimum. Its phonon energy is from the cell's curvature along Q about that minimum, and its Huang–Rhys factor counts the phonons in its relaxation. A barrier on the curves is the least classical energy at which the two states meet, with the carrier at its band's edge. Tunnelling or a crossing off the line can make a real activation energy far lower, and a repulsive centre's field adds to it. Marcus's is (released − λ)²/4λ, for the mean relaxation energy λ, where the two are within twofold. A capture is inverted if it releases more than the final charge's relaxation energy. Light's energies are vertical ones, between the level and that band's edge. They're given where they lie in the gap and both charges keep the carrier on the defect, and don't show that it glows. A width is at half height, for a Gaussian. It takes one vibration along the line for all those in the cell, and so is narrower than they would give wherever soft and stiff ones both take part. A cross-section is for direct capture by many phonons alone, into one final structure, and is the coefficient over √(3kT/m), with the density-of-states mass. It leaves out capture through excited or hydrogen-like states, other vibrations, Auger capture and light, so a real one can be far larger. The carrier is taken to be in its band, though many oxides trap holes by themselves. A host's atom between the sites, with an empty site beside it, has sometimes just swung aside by about 1 Å, with its bonds whole. A small v is a vacancy.", "notes_with_values_in_HSE06_unless_they_name_another_method": ["Some of these results are doubtful; see the notes after them."], "band_gap_eV": {"HSE06": 5.77, "DD-r²SCAN": 6.95, "HISS": 6.62, "r²SCAN": 4.99}, "level_above_valence_band_eV": {"HSE06": 5.54, "DD-r²SCAN": 6.25, "HISS": 6.26, "r²SCAN": 4.95}, "distance_between_the_minima_u½Å": {"HSE06": 3.16, "DD-r²SCAN": 3.19, "HISS": 3.23, "r²SCAN": 3.14}, "longest_move_of_an_atom_Å": {"HSE06": 0.31, "DD-r²SCAN": 0.3, "HISS": 0.3, "r²SCAN": 0.3}, "part_of_each_relaxation_energy_from_ions_beyond_the_cell_eV": 0.21, "states": [{"charge": -1, "net_spin_μB": 1, "structure_in_HSE06": "One Si lies 0.68 Å from a 3-fold site of N, with 1 C at 1.96 Å and 4 Si at 2.11 to 2.73 Å. One C lies on a 3-fold site of N, with 4 Si at 1.82 to 1.96 Å. Those two atoms are 1.96 Å apart.", "relaxation_energy_eV": {"HSE06": 1.37, "DD-r²SCAN": 1.53, "HISS": 1.62, "r²SCAN": 1.34}, "phonon_energy_meV": {"HSE06": 34, "DD-r²SCAN": 35, "HISS": 37, "r²SCAN": 33}, "Huang_Rhys_factor": {"HSE06": 36.0, "DD-r²SCAN": 39.0, "HISS": 40.0, "r²SCAN": 35.0}}, {"charge": -2, "net_spin_μB": 0, "structure_in_HSE06": "One Si lies 0.65 Å from a 3-fold site of N, with 1 C at 1.92 Å and 4 Si at 2.12 to 2.70 Å. One C lies 0.35 Å from a 3-fold site of N, with 4 Si at 1.83 to 1.92 Å. Those two atoms are 1.92 Å apart. Of the host's other atoms, these have drawn together: Si–Si from 3.05 to 2.55 Å.", "relaxation_energy_eV": {"HSE06": 1.02, "DD-r²SCAN": 1.13, "HISS": 1.15, "r²SCAN": 0.94}, "phonon_energy_meV": {"HSE06": 43, "DD-r²SCAN": 46, "HISS": 47, "r²SCAN": 42}, "Huang_Rhys_factor": {"HSE06": 21.0, "DD-r²SCAN": 22.0, "HISS": 22.0, "r²SCAN": 19.0}}], "electron_capture": {"reaction": "C_N–Si_N(-1) + e⁻ → C_N–Si_N(-2)", "centre": "repulsive", "energy_released_eV": {"HSE06": 0.23, "DD-r²SCAN": 0.7, "HISS": 0.37, "r²SCAN": 0.04}, "Marcus's_barrier_eV": {"HSE06": 0.2, "DD-r²SCAN": 0.08, "HISS": 0.19, "r²SCAN": 0.26}, "absorbed_light_that_frees_the_carrier_eV": {"HSE06": 1.6, "DD-r²SCAN": 2.23, "HISS": 1.99, "r²SCAN": 1.38}, "direct_multiphonon_cross_section_at_300_K_cm²": {"HSE06": 9.8e-22, "DD-r²SCAN": 5.8e-19, "HISS": 1.3e-21, "r²SCAN": 5.3e-23}, "its_range_among_the_hybrids_in_decades": 2.8, "in_HSE06": {"coupling_eV_per_u½Å": 0.016, "coupling_taken_at": "C_N–Si_N(-2)", "Sommerfeld_factor_at_300_K": 0.0019, "coefficient_at_300_K_cm³_per_s": 1.4e-14, "cross_section_cm²": {"150 K": "under 1e-24", "450 K": 2.2e-20}, "its_activation_energy_near_300_K_eV": 0.22}}, "hole_capture": {"reaction": "C_N–Si_N(-2) + h⁺ → C_N–Si_N(-1)", "centre": "attractive", "energy_released_eV": {"HSE06": 5.54, "DD-r²SCAN": 6.25, "HISS": 6.26, "r²SCAN": 4.95}, "barrier_rests_on_an_extended_curve_in": "HSE06, DD-r²SCAN, HISS and r²SCAN", "barrier_on_the_curves_eV": {"HSE06": "over 2.5", "DD-r²SCAN": "over 2.5", "HISS": "over 2.5", "r²SCAN": "over 2.5"}, "Marcus's_barrier_eV": {"HSE06": "over 2.5", "DD-r²SCAN": "over 2.5", "HISS": "over 2.5", "r²SCAN": "over 2.5"}, "emitted_light_eV": {"HSE06": 4.17, "DD-r²SCAN": 4.72, "HISS": 4.64, "r²SCAN": 3.61}, "its_width_at_0_K_eV": {"HSE06": 0.64, "DD-r²SCAN": 0.68, "HISS": 0.7, "r²SCAN": 0.64}, "doubts_on_the_cross_section": "In HSE06 the capture releases over three times its relaxation energy, where one vibration gives far too little, and other routes usually take over. An attractive centre often captures much faster through its hydrogen-like states.", "direct_multiphonon_cross_section_at_300_K_cm²": {"HSE06": "under 1e-24", "DD-r²SCAN": "under 1e-24", "HISS": "under 1e-24", "r²SCAN": "under 1e-24"}, "in_HSE06": {"coupling_eV_per_u½Å": 0.0066, "coupling_taken_at": "C_N–Si_N(-1)", "Sommerfeld_factor_at_300_K": 41.0}}, "agreement_between_methods": {"the_level_lies": {"in the gap's upper half": "HSE06, DD-r²SCAN, HISS and r²SCAN"}, "the_lower_barrier_on_the_curves_is": {"the electron's": "HSE06, DD-r²SCAN, HISS and r²SCAN"}, "the_electron's_capture_is": {"not inverted": "HSE06, DD-r²SCAN, HISS and r²SCAN"}, "the_hole's_capture_is": {"inverted": "HSE06, DD-r²SCAN, HISS and r²SCAN"}, "range_of_λ_among_the_hybrids_as_percent_of_its_mean": 14}, "atoms_in_HSE06": {"orbital_that_takes_the_carrier": "By Löwdin's projections at x = 0.5 and one k-point, which can make like atoms differ, it has 16% on Si8 (mostly p), 14% on Si5 (mostly p), 10% on Si4 (mostly p), 6% on Si1 (mostly p), 6% on N1 (mostly s) and 6% on Si7 (mostly s), and 5% on the half of the atoms that is furthest from the defect.", "columns": "atom | place at x = 0, in Å from the defect's middle | move to x = 1, in Å | moments at x = 0 and 1, in μB", "nearest_atoms": ["Si1 | 0.03 -0.06 -0.97 | 0.02 -0.04 -0.03 | 0.17 0.00", "C1 | -0.03 0.06 0.97 | 0.02 -0.03 -0.07 | 0.07 0.00", "Si2 | -1.50 1.11 1.23 | 0.02 -0.02 -0.03 | 0.02 0.00", "Si3 | 1.65 0.76 1.22 | 0.01 0.00 -0.02 | 0.02 0.00", "Si4 | -0.22 -1.78 1.12 | 0.14 -0.06 -0.08 | 0.07 0.00", "Si5 | -0.21 -2.04 -1.66 | 0.06 -0.09 0.08 | 0.19 0.00", "Si6 | 1.88 0.86 -1.61 | 0.01 0.02 0.00 | 0.02 0.00", "Si7 | -1.67 1.18 -1.59 | 0.03 0.00 -0.02 | 0.02 0.00", "N1 | 1.38 -2.48 1.25 | 0.00 -0.14 0.22 | 0.02 0.00", "N2 | -1.03 -2.25 2.65 | 0.01 0.01 -0.01 | 0.00 0.00", "N3 | 1.39 -2.69 -1.70 | -0.05 -0.18 -0.17 | 0.03 0.00", "N4 | -1.06 -2.43 -3.14 | 0.01 0.06 0.02 | 0.05 0.00", "Si8 | 2.21 -2.90 -0.21 | -0.24 0.20 0.01 | 0.04 0.00", "Si9 | 2.19 -2.88 2.70 | 0.04 -0.05 0.12 | 0.01 0.00", "N5 | 3.79 -2.19 -0.21 | -0.10 0.05 -0.01 | 0.00 0.00", "N6 | 2.44 -4.63 -0.19 | -0.05 0.08 0.01 | 0.00 0.00"]}, "curves_in_HSE06": {"columns": "x | Q in u½Å | the cell's energy in eV above its own minimum, of C_N–Si_N(-1) | of C_N–Si_N(-2). Brackets mark a point that the curve leaves out, as one charge's electrons are changing their state there or before it, and a dash one that wasn't obtained.", "points": ["-1.07 | -3.37 | 2.600 | (3.482)", "-0.81 | -2.55 | 1.407 | 2.328", "-0.56 | -1.76 | 0.615 | 1.559", "-0.40 | -1.26 | 0.288 | 1.233", "0.00 | 0.00 | 0.000 | 0.819", "0.25 | 0.79 | 0.064 | 0.625", "0.50 | 1.58 | 0.228 | 0.369", "0.75 | 2.37 | 0.559 | 0.116", "1.00 | 3.16 | 1.164 | 0.000", "1.29 | 4.07 | 2.299 | 0.218", "1.47 | 4.64 | 3.264 | 0.623", "1.68 | 5.31 | 4.649 | 1.419", "1.90 | 5.99 | (6.327) | 2.616"]}, "host_crystal": {"primitive_cell_Å": ["0.0000 0.0000 -2.9061", "3.8027 -6.5865 0.0000", "-7.6055 0.0000 0.0000"], "supercell_matrix": [[0, 2, 1], [0, 1, -1], [-4, -1, 0]], "nearest_image_Å": 13.2, "means_over_directions_in_r²SCAN": {"optical_permittivity": 4.02, "static_permittivity": 7.75, "mean_longitudinal_optical_phonon_meV": 130}, "masses_of_one_band_and_valley_in_HSE06": {"electron": {"density_of_states": 0.71, "harmonic_mean": 0.47}, "hole": {"density_of_states": 1.0, "harmonic_mean": 0.96}}}, "notes_on_the_results": {"notes_with_values_in_HSE06_unless_they_name_another_method": ["C_N–Si_N(-1) is never the lowest charge (a negative U), by at least 0.94 eV: 0 and -2 are equal at 4.55 eV from the valence band's edge, though their lowest states and its own aren't all on one kind of site.", "The level between the two charges' lowest states, which needs a change of site, is at 3.61 eV from the valence band's edge.", "In the search for starts this pair at -2 lay above its separated parts at every Fermi level, so there it isn't bound, and would last only while they can't move."]}, "run_times": ["HSE06 relaxation and search for lower electronic states in our DFT code, 4 runs (168 atoms): 22 to 26 s each on one H100.", "HSE06 in our DFT code: both charges' relaxations, the points of both curves, and the searches for lower electronic states (168 atoms): 197 s on one H100.", "HSE06 relaxation of the perfect supercell, and band edges in the primitive cell, in our DFT code (168 atoms): 27 s on one H200.", "HSE06 electron–phonon couplings with the band edges in our DFT code (168 atoms): 93 s on one H100.", "DD-r²SCAN in our DFT code: both charges' relaxations, the points of both curves, and the searches for lower electronic states (168 atoms): 189 s on one H100.", "DD-r²SCAN relaxation of the perfect supercell, and band edges in the primitive cell, in our DFT code (168 atoms): 17 s on one H200.", "HISS in our DFT code: both charges' relaxations, the points of both curves, and the searches for lower electronic states (168 atoms): 183 s on one H100.", "HISS relaxation of the perfect supercell, and band edges in the primitive cell, in our DFT code (168 atoms): 37 s on one H200.", "r²SCAN in our DFT code: both charges' relaxations, the points of both curves, and the searches for lower electronic states (168 atoms): 697 s on 32 vCPUs (AMD EPYC 9755).", "r²SCAN relaxation of the perfect supercell, and band edges in the primitive cell, in our DFT code (168 atoms): 12 s on 32 vCPUs (AMD EPYC)."]}